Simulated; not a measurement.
{"formula": "TiNiRhSn", "space_group": "F-43m", "property": "orbital make-up of the electronic states", "method": {"name": "r²SCAN, with Löwdin's projections of the states", "program": "our DFT code", "known_error": "In our tests on 61 crystals, our DFT code and VASP agreed within 0.05 eV on a centre and 1 point on a share nine times in ten, but another choice of orbitals often changes a share by 10 to 60% of itself, and typically moves a centre by 0.1 eV, or by 0.3 for an early metal's d and 0.7 for a metal's p."}, "notes": ["Our DFT code projects the states on free atoms' orbitals, made orthogonal by Löwdin's method, and our own script averages over energy, so counts and shares are approximate.", "A shell's centre is the mean energy of the middle 80% of its filled states, over all its element's atoms, and its marks are the means around their 10% and 90% points. Its count includes its share of the bonds, so a formally empty shell has one too.", "Energies are from the Fermi level, and states are counted down to −12 eV, or −17 for Ti 3d, Sn 5s and Sn 5p. A shell may have gaps between its marks, so its centre is a mean and needn't be a level. Weight in a distant band can pull a mark far out, and the centre too.", "Densities of states are of both spins, and are converged to about 5%, except beside narrow peaks and in dips. Those at the Fermi level are averaged over about 0.1 eV, so beside a steep edge they take in its tail.", "The rest of the states lies in shells that aren't named, such as most elements' outer s, or in no orbital, as between the atoms. Most metals' empty p shells aren't projected on, so their neighbours' counts and shares take in part of that weight.", "These states are calculated without spin–orbit coupling, which would split Sn 5p."], "values": {"filled_shells": {"Ti 3d": {"electrons_per_atom": 2.8, "centre_eV": -2.54, "lower_mark_eV": -5.2, "upper_mark_eV": -0.3}, "Ni 3d": {"electrons_per_atom": 8.9, "centre_eV": -2.01, "lower_mark_eV": -3.4, "upper_mark_eV": -0.7}, "Rh 4d": {"electrons_per_atom": 8.5, "centre_eV": -3.19, "lower_mark_eV": -5.0, "upper_mark_eV": -1.3}, "Sn 5s": {"electrons_per_atom": 1.3, "centre_eV": -9.0, "lower_mark_eV": -10.1, "upper_mark_eV": -4.7}, "Sn 5p": {"electrons_per_atom": 3.1, "centre_eV": -4.22, "lower_mark_eV": -6.2, "upper_mark_eV": -1.2}}, "states_at_the_fermi_level_per_eV_per_atom": 0.86, "mean_states_per_eV_per_atom_in_ranges_from_the_fermi_level": {"−1.5 to 0 eV": 0.57, "−0.3 to 0 eV": 0.83, "0 to 0.3 eV": 0.84, "0 to 1.5 eV": 1.04}, "shares_at_the_fermi_level_percent": {"Ti 3d": 36, "Ni 3d": 32, "Rh 4d": 16, "Sn 5p": 10, "Sn 5s": 1, "the rest": 4}, "states_at_the_fermi_level_per_eV_per_atom_of_its_element": {"Ti 3d": 1.25, "Ni 3d": 1.12, "Rh 4d": 0.54, "Sn 5s": 0.03, "Sn 5p": 0.36}}, "structure": {"cell": {"a": 6.205}, "sites": [["Ti", "4a", 0, 0, 0], ["Ni", "4c", 0.25, 0.25, 0.25], ["Rh", "4d", 0.75, 0.75, 0.75], ["Sn", "4b", 0.5, 0.5, 0.5]], "relaxed_in": "r²SCAN", "starting_structure": "a calculated one from the Open Quantum Materials Database"}, "ground_state": {"method": "r²SCAN", "program": "our DFT code", "energy_above_hull_meV_per_atom": 88, "magnetic_order": "none"}, "notes_on_the_results": {"notes": ["Within 1.5 eV of the Fermi level the density of states, per eV and atom and averaged over about 0.1 eV, is highest (2.08) at +1.20 eV. It stays above half of that from +0.88 to +1.48 eV. Within 1.5 eV of the Fermi level it is lowest (0.087) at −1.05 eV."]}, "run_times": {"this_property": ["Our DFT code, r²SCAN single point with density of states (4 atoms, 10×10×10 k-mesh, 18×18×18 k-mesh for the density of states): 19 s on 4 vCPUs (AMD EPYC)."]}}